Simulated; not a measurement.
{"series": "an adatom's exchange into the top layer, as the dopant changes (crystal: Si; face: (001)-2×1; cover: none; strain: strained by +1.5% in its plane)", "what_changes": "the dopant", "about": "These values are gathered from the members' own records, and the series may have further members that aren't given here. A pair of members is compared in the methods that have both. The methods disagree on it if two put it in opposite orders, each by more than any stated margin, and it's otherwise too close to tell if one is within that margin. Signs are counted likewise. A percentage is null where the mean size is within the margin. Agreement between methods doesn't show that they're right.", "quantities": [{"quantity": "the barrier from the lowest earlier minimum on the surface to the saddle, in eV", "methods_and_checks": ["Plane-wave PAW DFT on slabs in the DFT code, with no zero-point terms. A learned potential proposed the structures, r²SCAN+rVV10 converged them, and any other method is a single point on those. This sort of step hasn't been checked against measurements. Where 17 of our saddles' energies from the gas were set against experiments, mostly for small molecules on silicon and metals, r²SCAN+rVV10 was off by 0.38 eV on average (70% of their mean size), and too low in 16. On the same structures the error was 0.30 eV (55%) in rev-vdW-DF2, 0.28 eV (51%) in RPBE. RPBE has no dispersion term, so can put a state that dispersion binds, as it does a large adsorbed molecule, far too high. The methods' agreement is therefore also counted without it."], "members": [{"member": "Al", "note": "Its own record lists a doubt. In one of its states a bare dimer is flat, and the methods disagree on what that costs. ", "r²SCAN+rVV10": 1.15, "HSE06-D3(BJ)": 1.04, "rev-vdW-DF2": 1.13, "RPBE": 1.18}, {"member": "As", "note": "Its own record lists a doubt. In one of its states a bare dimer is flat, and the methods disagree on what that costs. The program warned of one of its states in rev-vdW-DF2.", "r²SCAN+rVV10": 1.15, "HSE06-D3(BJ)": 1.17, "rev-vdW-DF2": 1.25, "RPBE": 1.3}, {"member": "Bi", "note": "No path was found."}, {"member": "C", "note": "Its own record lists a doubt. In one of its states a bare dimer is flat, and the methods disagree on what that costs. ", "r²SCAN+rVV10": 1.01, "HSE06-D3(BJ)": 0.91, "rev-vdW-DF2": 0.82, "RPBE": 0.8}, {"member": "Ga", "note": "Its own record lists a doubt. In one of its states a bare dimer is flat, and the methods disagree on what that costs. ", "r²SCAN+rVV10": 1.29, "HSE06-D3(BJ)": 1.42, "rev-vdW-DF2": 1.35, "RPBE": 1.47}, {"member": "Ge", "note": "Its own record lists a doubt. In one of its states a bare dimer is flat, and the methods disagree on what that costs. The program warned of one of its states in HSE06-D3(BJ).", "r²SCAN+rVV10": 1.21, "HSE06-D3(BJ)": 1.33, "rev-vdW-DF2": 1.17, "RPBE": 1.25}, {"member": "In", "note": "No path was found."}, {"member": "N", "note": "Its own record lists a doubt. In one of its states a bare dimer is flat, and the methods disagree on what that costs. The program warned of one of its states in HSE06-D3(BJ).", "r²SCAN+rVV10": 1.24, "HSE06-D3(BJ)": 1.21, "rev-vdW-DF2": 1.09, "RPBE": 1.09}, {"member": "P", "note": "Its own record lists a doubt. In one of its states a bare dimer is flat, and the methods disagree on what that costs. ", "r²SCAN+rVV10": 1.06, "HSE06-D3(BJ)": 0.94, "RPBE": 0.95}, {"member": "Pb", "note": "Its own record lists a doubt. In one of its states a bare dimer is flat, and the methods disagree on what that costs. ", "r²SCAN+rVV10": 1.7, "HSE06-D3(BJ)": 1.7, "rev-vdW-DF2": 1.86, "RPBE": 2.09}, {"member": "S", "note": "Its own record lists a doubt. In one of its states a bare dimer is flat, and the methods disagree on what that costs. ", "r²SCAN+rVV10": 1.88, "HSE06-D3(BJ)": 1.95, "rev-vdW-DF2": 1.57, "RPBE": 1.75}, {"member": "Sb", "note": "No path was found."}, {"member": "Sn", "note": "Its own record lists a doubt. The program warned of one of its states in HSE06-D3(BJ).", "r²SCAN+rVV10": 1.13, "HSE06-D3(BJ)": 1.29, "rev-vdW-DF2": 1.12, "RPBE": 1.14}, {"member": "Te", "note": "Its value was withheld."}]}, {"quantity": "the largest rise on the whole way from the reactants to the products, any desorption included, in eV", "methods_and_checks": ["Plane-wave PAW DFT on slabs in the DFT code, with no zero-point terms. A learned potential proposed the structures, r²SCAN+rVV10 converged them, and any other method is a single point on those. This sort of step hasn't been checked against measurements. Where 17 of our saddles' energies from the gas were set against experiments, mostly for small molecules on silicon and metals, r²SCAN+rVV10 was off by 0.38 eV on average (70% of their mean size), and too low in 16. On the same structures the error was 0.30 eV (55%) in rev-vdW-DF2, 0.28 eV (51%) in RPBE. RPBE has no dispersion term, so can put a state that dispersion binds, as it does a large adsorbed molecule, far too high. The methods' agreement is therefore also counted without it."], "members": [{"member": "Al", "note": "Its own record lists a doubt. In one of its states a bare dimer is flat, and the methods disagree on what that costs. ", "r²SCAN+rVV10": 1.15, "HSE06-D3(BJ)": 1.04, "rev-vdW-DF2": 1.13, "RPBE": 1.18}, {"member": "As", "note": "Its own record lists a doubt. In one of its states a bare dimer is flat, and the methods disagree on what that costs. The program warned of one of its states in rev-vdW-DF2.", "r²SCAN+rVV10": 1.15, "HSE06-D3(BJ)": 1.17, "rev-vdW-DF2": 1.25, "RPBE": 1.3}, {"member": "Bi", "note": "No path was found."}, {"member": "C", "note": "Its own record lists a doubt. In one of its states a bare dimer is flat, and the methods disagree on what that costs. ", "r²SCAN+rVV10": 1.01, "HSE06-D3(BJ)": 0.91, "rev-vdW-DF2": 0.82, "RPBE": 0.8}, {"member": "Ga", "note": "Its own record lists a doubt. In one of its states a bare dimer is flat, and the methods disagree on what that costs. ", "r²SCAN+rVV10": 1.29, "HSE06-D3(BJ)": 1.42, "rev-vdW-DF2": 1.35, "RPBE": 1.47}, {"member": "Ge", "note": "Its own record lists a doubt. In one of its states a bare dimer is flat, and the methods disagree on what that costs. The program warned of one of its states in HSE06-D3(BJ).", "r²SCAN+rVV10": 1.21, "HSE06-D3(BJ)": 1.33, "rev-vdW-DF2": 1.17, "RPBE": 1.25}, {"member": "In", "note": "No path was found."}, {"member": "N", "note": "Its own record lists a doubt. In one of its states a bare dimer is flat, and the methods disagree on what that costs. The program warned of one of its states in HSE06-D3(BJ).", "r²SCAN+rVV10": 1.24, "HSE06-D3(BJ)": 1.21, "rev-vdW-DF2": 1.09, "RPBE": 1.09}, {"member": "P", "note": "Its own record lists a doubt. In one of its states a bare dimer is flat, and the methods disagree on what that costs. ", "r²SCAN+rVV10": 1.06, "HSE06-D3(BJ)": 0.94, "RPBE": 0.95}, {"member": "Pb", "note": "Its own record lists a doubt. In one of its states a bare dimer is flat, and the methods disagree on what that costs. ", "r²SCAN+rVV10": 1.7, "HSE06-D3(BJ)": 1.7, "rev-vdW-DF2": 1.86, "RPBE": 2.09}, {"member": "S", "note": "Its own record lists a doubt. In one of its states a bare dimer is flat, and the methods disagree on what that costs. ", "r²SCAN+rVV10": 1.88, "HSE06-D3(BJ)": 1.95, "rev-vdW-DF2": 1.57, "RPBE": 1.75}, {"member": "Sb", "note": "No path was found."}, {"member": "Sn", "note": "Its own record lists a doubt. The program warned of one of its states in HSE06-D3(BJ).", "r²SCAN+rVV10": 1.13, "HSE06-D3(BJ)": 1.29, "rev-vdW-DF2": 1.12, "RPBE": 1.14}, {"member": "Te", "note": "Its value was withheld."}]}, {"quantity": "the reaction energy, in eV"}]}